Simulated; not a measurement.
{"formula": "EuZnSi", "space_group": "P6_3/mmc", "property": "surface energy and work function", "of": {"face": "(1 0 -1 2)", "termination": "ZnSi, with 2 Eu at 0.46 Å beneath it as cut"}, "method": {"name": "r²SCAN on a slab", "program": "dft", "known_error": "In our r²SCAN tests on four faces of Fe and Ni, work functions were 0.25 to 1.0 eV too low, and Fe's mean surface energy matched measurement; other magnets' are untested."}, "notes": ["The slab was started in the crystal's magnetic order, and no other was tried at the face.", "The surface stress is rough: in our test on one face of a metal, it went from 0.8 to 1.9 N/m with the mesh and the thickness.", "The moments are sizes, for each element's outermost atoms, however deep those lie. Each is within a sphere whose radius is about 0.4 of its atom's shortest bond, so a change in that bond at the face changes the value by that alone.", "The cut breaks 12.6 Eu–Si (3.25 Å), 12.6 Eu–Zn (3.25 Å) and 4.2 Zn–Si (2.43 Å) bonds per nm², for the two new faces together.", "The slab is bare and stoichiometric. A learned potential (PET-OMat) chose its cut and starting positions, from which r²SCAN relaxed it. A reconstruction may have been missed, and no other thickness was tried.", "The remaining notes are on the crystal's structure and ground state.", "r²SCAN puts Eu's filled 4f levels too high, which narrows the gap of a compound of divalent Eu or closes it, and its volume can be 5% too small.", "r²SCAN can choose the wrong magnetic order in a metal."], "caution": "The crystal's structure or ground state is in some doubt; see the notes after the results.", "values": {"surface_energy_J_per_m2": 1.02, "work_function_eV": 3.56, "tensile_surface_stress_averaged_over_directions_N_per_m": 0.3, "outer_atoms_move_out_from_slab_middle_A": {"Si": -0.24, "Zn": -0.18}, "moment_within_spheres_of_topmost_atoms_μB": {"Eu": 6.81}, "their_moment_within_spheres_in_the_crystal_μB": {"Eu": 6.8}}, "structure": {"cell": {"a": 4.208, "c": 8.608}, "sites": [["Eu", "2a", 0, 0, 0], ["Zn", "2c", "1/3", "2/3", 0.25], ["Si", "2d", "1/3", "2/3", 0.75]], "relaxed_in": "r²SCAN", "starting_structure": "a measured one from the Crystallography Open Database", "slab": {"atoms": 24, "thickness_A": 11.1, "surface_cell": {"a": 4.21, "b": 11.28, "gamma": 90.0}}}, "ground_state": {"method": "r²SCAN", "program": "dft", "energy_above_hull_meV_per_atom": 0, "magnetic_order": "ferromagnetic"}, "notes_on_the_results": {"notes": ["The remaining notes are on the crystal's structure and ground state.", "Learned potentials relaxed some other structures of this formula and put them higher, and DFT didn't calculate them, so one may still be lower."]}, "run_times": {"this_property": ["The learned potential PET-OMat, first guess at the structure, which DFT may not use (6 atoms): 11 s on 4 vCPUs (AMD EPYC).", "The learned potential PET-OMat, screening and relaxations of candidate slabs, 3 runs (at most 96 atoms): from 25 s (1 face) to 3.5 min (13 faces) on 16 vCPUs, summing to 4.6 min.", "r²SCAN relaxation in a fixed cell, 5 runs (spin-polarised, cell with vacuum): from 36 s (12 atoms, 81 k-points, 4 steps) to 2.0 min (24 atoms, 36 k-points, 5 steps) on 16 vCPUs, summing to 6.5 min.", "r²SCAN single point (24 atoms, 65 k-points, spin-polarised, cell with vacuum): 5 s on one H100 GPU.", "r²SCAN single point, 5 runs (spin-polarised): from 32 s (6 atoms, 1,352 k-points) to 5.5 min (24 atoms, 104 k-points, cell with vacuum) on 4 vCPUs, summing to 12 min.", "r²SCAN single point, 3 runs (spin-polarised, cell with vacuum): from 17 s (12 atoms, 169 k-points) to 2.3 min (18 atoms, 91 k-points) on 16 vCPUs, summing to 3.2 min.", "Together these used 4.6 vCPU-hours and 5 s of an H100.", "These runs were for 5 cuts of its faces together."]}}